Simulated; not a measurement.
{"formula": "Li3SbO4", "space_group": "P2/c", "property": "point defect", "of": {"defect": "Sb on Li's site", "site": ["Li", "2e", 0, 0.0709, 0.25]}, "method": {"name": "HSE06 supercell at one k-point, with the atoms held where r²SCAN left them after a search in PBEsol, and corrected for its size", "program": "VASP 6.6.1, with our DFT code for the band gap and the permittivities, and pydefect 0.10.1 for the correction"}, "notes": ["VASP then ran HSE06 on three of the defect's structures and on the perfect cell, with the atoms held. Those are the states that were stable in r²SCAN or might become so, and the hybrid hasn't tested any other charge. The valence-band top is the perfect cell's highest level, moved by r²SCAN's step from its k-point to the true top, and the gap of 5.1 eV is HSE06's by our DFT code. These values leave out spin–orbit coupling, which hardly changes the ground state's gap.", "Only the nearest neighbours are listed, so longer bonds may be left out.", "The remaining notes are on the crystal's structure and ground state.", "The gap in r²SCAN is typically 20 to 30% too narrow, by our tests."], "caution": "Some of these results are doubtful; see the notes after them.", "values": {"host_band_gap_eV": 5.15, "stable_charges": null, "transition_levels": [{"charges": "+4/+2", "above_valence_band_eV": 2.4, "below_conduction_band_eV": 2.75}, {"charges": "+2/+1", "above_valence_band_eV": null, "below_conduction_band_eV": null}, {"charges": "+1/0", "above_valence_band_eV": null, "below_conduction_band_eV": null}]}, "structure": {"cell": {"a": 5.113, "b": 6.079, "c": 5.113, "beta": 108.54}, "sites": [["Li", "2e", 0, 0.0709, 0.25], ["Li", "2e", 0, 0.6469, 0.25], ["Li", "2f", 0.5, 0.8891, 0.25], ["Sb", "2f", 0.5, 0.3555, 0.25], ["O", "4g", 0.255, 0.1386, 0.0227], ["O", "4g", 0.2762, 0.3977, 0.5061]], "relaxed_in": "r²SCAN", "starting_structure": "a measured one from the Crystallography Open Database"}, "ground_state": {"method": "r²SCAN", "program": "our DFT code", "energy_above_hull_meV_per_atom": 0, "magnetic_order": "none"}, "notes_on_the_results": {"notes": ["Charges from +4 to +2 were calculated, in a supercell of 96 atoms whose images lie 9.9 Å apart. There, at one mean-value k-point, away from Γ, VASP relaxed 13 defect structures with PBEsol, and then, with r²SCAN, the best at each charge that the defect held. A relaxation stops, often at its first step in the second functional, once it is predicted to gain under 4 meV more in the first or 8 meV in the second, and that gain is counted. One that runs out of steps may have up to 50 meV left. The size correction (after Kumagai and Oba) uses a static permittivity of 11.6 to 14.1 by axis. Of three sites it is on the one that is lowest at a charge of +4, by 0.59 and 0.97 eV in PBEsol. Its other charges were started only there, and on another site its levels may differ.", "The study in r²SCAN has these doubts. Whether a charge more negative than +2 is stable isn't known, since that turns on an energy that this method can't give. The hybrid ran only on its structures, so a level beside a charge of +1 and 0 isn't settled here either.", "As the Fermi level rises through the gap, the defect's charge seems to go from +4 to +2, then +1, then 0. (+4/+2) lies 2.40 eV above the valence-band top and 2.75 eV below the conduction-band bottom. It takes more than one electron at once (negative U), and there the charge +3 lies 0.39 eV higher. (+2/+1) isn't settled: at a charge of +1, its electron might trap itself in so polar a crystal, and no distortion that would trap it was calculated. (+1/0) isn't settled: at a charge of +1, its electron might trap itself in so polar a crystal, and no distortion that would trap it was calculated. It isn't known whether the defect can turn negative.", "Counting from the valence-band top, the study from r²SCAN's energies, in the same gap, has (+4/+2) at 2.38 eV; (+2/+1) not settled; (+1/0) not settled. Not all of that study's levels are settled.", "At a charge of +4, it has 6 O at 1.97 to 2.08 Å, where Li had 4 O at 2.04 Å. At a charge of +2, it has 6 O at 2.08 to 2.48 Å, where Li had 6 O at 2.03 to 2.55 Å.", "HSE06 often makes so wide a gap too narrow, by a few tenths of an eV or, in the widest, by over 2 eV, so levels may lie further from one edge or both than is given, and one just inside the true gap may be missed."], "on_the_method": {"known_error": "This sort of defect wasn't checked systematically, but donors' levels deeper than 0.1 eV were 0.3 eV from measured ones on average, and anion vacancies' 0.5 eV."}}, "run_times": {"this_property": ["Our DFT code, r²SCAN single point (16 atoms, 60 k-points): 8 s on 4 vCPUs (Intel Xeon 6975P-C).", "Our DFT code, HSE06 single point with band energies (16 atoms, 45 k-points, bands at 2 k-points): 59 s on 16 vCPUs (Intel Xeon).", "Our DFT code, r²SCAN single point with band energies (16 atoms, 126 k-points, bands at 4 k-points): 13 s on 4 vCPUs (Intel Xeon 6975P-C).", "Our DFT code, r²SCAN DFPT Γ-point phonons, permittivity and Born charges with their ground state (16 atoms, 60 k-points, further k-points of its own for the field's response): 26 s on 16 vCPUs (AMD EPYC).", "pydefect, finite-size charge corrections, 19 runs: 2 to 3 s each on 4 vCPUs (AMD EPYC), summing to 49 s.", "Its runs, timed or not, include those on the perfect crystal, and the semilocal search for the defect's structures."]}}